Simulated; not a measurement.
{"formula": "Pd0.492Cu0.508", "space_group": "Fm-3m", "property": "random alloy", "of": {"alloy": "Pd1-xCux", "x": 0.508}, "method": {"name": "r²SCAN on a special quasirandom cell of 63 atoms, at 0 K and without the entropy of mixing", "program": "The DFT code, and icet 4.0 for the arrangement", "known_error": "In our tests on eight alloys of two metals, the mixing energy missed the measured or fitted one by 17 meV per atom on average, and by 48 in Cu–Au."}, "notes": ["The cell's spins were started in the ferromagnetic order that was found for Pd. No other start was tried, so a lower state may exist, and a real alloy's spins may be disordered. The mixing energy is taken from each end member's own lowest state, which for Cu has no moments.", "The distances are means over each shared site's 12 nearest atoms.", "The formation energy is relative to fcc Cu and fcc Pd (ferromagnetic in r²SCAN, unlike the real metal; the moments lower it by about 10 meV per atom).", "Our list of phases has no other structure of this formula, so none was compared."], "values": {"mixing_energy_meV_per_atom": -79.6, "interaction_parameter_eV_per_shared_site": -0.318, "formation_energy_eV_per_atom": -0.08, "net_spin_moment_μB_per_atom": 0.0, "density_g_per_cm3": 10.57, "volume_Å3_per_atom": 13.29, "volume_above_vegards_law_percent": 1.5, "mean_nearest_neighbour_distances_Å": {"Pd–Pd": 2.71, "Pd–Cu": 2.65, "Cu–Cu": 2.63}}, "structure": {"cell": {"a": 3.76}, "sites": [[{"Pd": 0.492, "Cu": 0.508}, "4a", 0, 0, 0]], "relaxed_in": "r²SCAN", "starting_structure": "one between the relaxed Pd and Cu, both begun in the structure of Pd, which is a measured one from the Crystallography Open Database"}, "ground_state": {"method": "r²SCAN", "program": "dft", "energy_above_hull_meV_per_atom": 44}, "notes_on_the_results": {"notes": ["Among measured and predicted phases the hull is of PdCu (Pm-3m) and Pd3Cu4 (R-3), and lies 124 meV per atom below the end members in this structure, from which the mixing energy is taken.", "The mixing energy takes the end members on the cell's own k-points, and would be −79.4 meV per atom with them on their usual meshes. In our tests on small cells of metals, the k-points left errors of up to 4 meV per atom in the mixing energy.", "The cell ended with next to no moment.", "The structure is the supercell's average, in Pd's symmetry, and the atoms lie up to 0.17 Å from its sites. A learned potential took the relaxation's first steps, and DFT finished it."]}, "run_times": {"this_property": ["r²SCAN single point, 14 runs: from 1 s (1 atom, 15×15×15 k-mesh, light settings) to 90 s (1 atom, 9,072 k-points, spin-polarised) on 4 vCPUs, summing to 3.4 min.", "r²SCAN single point (63 atoms, 144 k-points): 83 min on 16 vCPUs (AMD EPYC).", "r²SCAN relaxation, 5 runs (1 atom): from 3 s (20×20×20 k-mesh, 4 steps) to 19 s (24×24×24 k-mesh, spin-polarised, 4 steps) on 4 vCPUs, summing to 49 s.", "r²SCAN relaxation, 2 runs (63 atoms, 60 k-points, spin-polarised, 5 steps): 3.6 to 3.8 h each on 16 vCPUs (AMD EPYC).", "r²SCAN single point with band energies, 2 runs (1 atom): 2 s (16×16×16 k-mesh, bands at 515 k-points) and 10 s (24×24×24 k-mesh, bands at 413 k-points, spin-polarised) on 4 vCPUs.", "The learned potential PET-MAD, first guess at the structure, which DFT may not use (1 atom): 14 s on 4 vCPUs (Intel Xeon).", "The learned potential PET-OMat, relaxations of the shaken end members, with the choice of their supercell (63 atoms): 34 s on 4 vCPUs (Intel Xeon).", "icet and the learned potential PET-OMat, search for a special quasirandom structure, and its relaxation to start DFT from (63 atoms): 28 s on 4 vCPUs (Intel Xeon).", "Together these used 140 vCPU-hours.", "Its runs, timed or not, include those on its pure end members."]}}